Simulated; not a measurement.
{"formula": "Mn3Ta2O8", "space_group": "I4_1/a", "property": "the band gap in LAK, TASK, mTASK or HLE17, semilocal stand-ins for a hybrid", "method": {"name": "a meta-GGA made for gaps, starting from the crystal as relaxed in r²SCAN+U (U = 1.7 eV on Mn)", "program": "VASP 6.6.1", "settings": {"functional": "LAK"}, "run_in": "LAK", "in_general": "Each meta-GGA is self-consistent on the ground state's structure and magnetic order, without spin–orbit coupling. Against measured gaps, our mean signed errors for s–p semiconductors and for insulators over 4.5 eV were: TASK +0.1 and −0.5 eV, mTASK +0.4 and +0.5, LAK −0.2 and −2.4, HLE17 −0.3 and −1.7, and r²SCAN −0.6 and −2.5. All were low for oxides with empty d shells, and TASK averaged −0.7 in oxides and fluorides. VASP gives the levels, and our own scripts find the band edges. Any check in GPAW calls Libxc through a wrapper of our own for LAK and HLE17, and makes some of its PAW files afresh."}, "values": {"band_gap_in_LAK_in_eV": 2.6, "excess_of_the_least_direct_gap_over_the_band_gap_in_LAK_in_eV": 0.02}, "structure": {"origin_choice": 2, "cell": {"a": 11.274, "c": 9.83}, "sites": [["Mn", "4a", 0, 0.25, 0.125], ["Mn", "4b", 0, 0.25, 0.625], ["Mn", "16f", 0.1156, 0.0443, 0.4065], ["Ta", "16f", 0.0762, 0.0549, 0.8705], ["O", "16f", 0.0374, 0.3968, 0.0194], ["O", "16f", 0.0504, 0.3785, 0.466], ["O", "16f", 0.062, 0.4472, 0.7534], ["O", "16f", 0.1777, 0.4609, 0.2454]], "relaxed_in": "r²SCAN+U (U = 1.7 eV on Mn)", "starting_structure": "a measured one from the Crystallography Open Database"}, "notes_on_the_results": {"notes": ["Band gap in LAK, by VASP, on the structure and in the magnetic order that r²SCAN+U gave: 2.60 eV, indirect, from the zone-boundary point k = (0.5, 0.5, 0.5) to Γ. The least direct gap is 2.62 eV, at Γ. Here k is in the reciprocal axes of the conventional cell.", "Band gap in r²SCAN+U itself, by our DFT code in the ground state: 2.91 eV, indirect, from the zone-boundary point k = (0.5, 0.5, 0.5) to Γ.", "Moments within atomic spheres in LAK: Mn 3.93 to 4.28 μB (r²SCAN+U has 3.96 to 4.30)."]}, "run_times": {"this_calculation": ["VASP, LAK ground state and band-edge search, including its r²SCAN start (52 atoms, 3×3×3 k-mesh, spin-polarised): 4.1 h on 16 vCPUs (AMD EPYC)."]}}